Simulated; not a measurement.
{"formula": "Ba3Sn2P4", "space_group": "P2_1/c", "property": "point defect", "of": {"defect": "As on P's site", "site": ["P", "4e", 0.0694, 0.6793, 0.1989]}, "method": {"name": "r²SCAN+rVV10 supercell at one k-point, searched from several starting structures in PBEsol, corrected for its size, and set against HSE06's band edges", "program": "VASP 6.6.1, with our DFT code for the band edges and the permittivity, and pydefect 0.10.1 for the correction"}, "notes": ["Charges from +2 to −2 were calculated, in a supercell of 108 atoms whose images lie 13.1 Å apart. There, at one mean-value k-point, away from Γ, VASP relaxed 18 defect structures with PBEsol, and then, with r²SCAN+rVV10, the best at each charge that the defect held. A relaxation stops, often at its first step in the second functional, once it is predicted to gain under 4 meV more in the first or 8 meV in the second, and that gain is counted. One that runs out of steps may have up to 50 meV left. The size correction (after Kumagai and Oba) uses a static permittivity of 16.8 to 18.2 by axis. Of three sites it is on the one that is lowest at a charge of 0, by 0.03 and 0.04 eV in PBEsol. Its other charges were started only there, and on another site its levels may differ. Of the four sites that P has, only three were calculated.", "An electron that might trap itself beside it wasn't sought. Only the nearest neighbours are listed, so longer bonds may be left out."], "caution": "Some of these results are doubtful; see the notes after them.", "values": {"stable_charges": null, "transition_levels": null, "formation_energy_with_fermi_level_at_valence_band_top_eV": null, "formation_energy_with_fermi_level_in_mid_gap_eV": null}, "structure": {"cell": {"a": 7.906, "b": 19.331, "c": 7.878, "beta": 112.82}, "sites": [["Ba", "4e", 0.1813, 0.1955, 0.0515], ["Ba", "4e", 0.233, 0.0614, 0.5481], ["Ba", "4e", 0.2968, 0.688, 0.9302], ["Sn", "4e", 0.2276, 0.5055, 0.5542], ["Sn", "4e", 0.3542, 0.6203, 0.413], ["P", "4e", 0.0268, 0.5571, 0.7099], ["P", "4e", 0.0694, 0.6793, 0.1989], ["P", "4e", 0.4421, 0.1897, 0.8166], ["P", "4e", 0.4688, 0.072, 0.2811]], "relaxed_in": "r²SCAN+rVV10", "starting_structure": "a measured one from the Crystallography Open Database"}, "ground_state": {"method": "r²SCAN+rVV10", "program": "our DFT code", "energy_above_hull_meV_per_atom": 0, "magnetic_order": "none"}, "notes_on_the_results": {"notes": ["The band edges are HSE06's, by our DFT code, 1.3 eV apart. Aligned by the mean electrostatic potential, HSE06's valence-band top lies 0.23 eV below r²SCAN+rVV10's, and its conduction-band bottom 0.18 eV above r²SCAN+rVV10's, whose gap is 0.94 eV with the supercell's settings. These values leave out spin–orbit coupling, which hardly changes the ground state's gap. Unless it is said below, a deep level stays put while those edges move, so its depth changes by that edge's shift.", "The defect's levels aren't settled, since the search for a trapped hole found only one that is spread over many atoms, whose depth this method can't give.", "What follows is what came out all the same, and none of it is settled. The states that are counted give no level in the gap.", "At a charge of 0, it has 1 Sn at 2.59 Å, where P had 1 Sn at 2.50 Å.", "Formation energy, not settled: 0.05 eV with the Fermi level in mid-gap (0.05 eV at the valence-band top and 0.05 eV at the conduction-band bottom), under the conditions of growth that favour the defect most, with chemical potentials, counted from the elements at 0 K, of −0.43 eV for As and −0.30 eV for P, in equilibrium with solid Ba₃Sn₂As₄ from the Materials Project.", "The remaining notes are on the crystal's structure and ground state.", "At its size, the gap in r²SCAN+rVV10 is typically 20 to 40% too narrow, by our tests, and can be under half the real one."], "on_the_method": {"known_error": "This sort of defect wasn't checked systematically, but donors' levels deeper than 0.1 eV were 0.4 eV from measured ones on average, and anion vacancies' 0.6 eV; formation energies were 0.5 eV off for Schottky and Frenkel pairs, nearly all in halides, and a like calculation of neutral oxygen vacancies was 0.8 eV off."}}, "run_times": {"this_property": ["Our DFT code, r²SCAN single point (36 atoms, 10 k-points): 37 s on 4 vCPUs (AMD EPYC).", "Our DFT code, r²SCAN single point (36 atoms, 48 k-points): 29 s on 16 vCPUs (AMD EPYC).", "Our DFT code, r²SCAN single point with band energies, 3 runs (36 atoms, 10 k-points): from 17 s (bands at 10 k-points) to 42 s (bands at 43 k-points) on 16 vCPUs (AMD EPYC), summing to 78 s.", "Our DFT code, HSE06 single point with band energies (36 atoms, 6 k-points, bands at 3 k-points): 5.1 min on 32 vCPUs (AMD EPYC).", "Our DFT code, r²SCAN single point with band energies (36 atoms, 20 k-points, bands at 4 k-points): 21 s on 16 vCPUs (AMD EPYC).", "Our DFT code, r²SCAN DFPT Γ-point phonons, permittivity and Born charges with their ground state (36 atoms, 24 k-points, further k-points of its own for the field's response): 8.5 min on 16 vCPUs (AMD EPYC).", "pydefect, finite-size charge corrections, 19 runs: 2 to 6 s each on 4 vCPUs (AMD EPYC), summing to 59 s.", "Its runs, timed or not, include those on the perfect crystal, and any on an element, but not those behind its hull of competing phases."]}}